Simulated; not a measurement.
{"formula": "Cr3SeI7", "space_group": "P3m1", "property": "relaxed structure and formation energy", "method": {"name": "r²SCAN+U+rVV10 (U = 1 eV on Cr)", "program": "our DFT code", "known_error": "On oxides and halides with a U in our tests, it missed measured formation enthalpies by 0.03 eV per atom and volumes by 2% on average. Its competing phases and elements may have used any of our builds. Put on one zero, their energies agreed within 0.13 meV per atom in nine of ten, but about one magnetic run in fifty ended in another state."}, "notes": ["A learned potential took the relaxation's first steps, and DFT finished it. No distortion of lower symmetry was looked for, except any that an order of spins or orbitals brings, so the crystal may be unstable against one.", "The values with spin–orbit coupling rest on a further run, with no atom moved and the spins started along c. All the others leave it out. In our tests on six compounds, our DFT code and VASP differed by 0.01 eV per atom on average in the coupling's effect on the formation energy.", "The hull is built from a list of measured and predicted phases of these elements, in the same method. Most of those were relaxed by a learned potential and then loosely by DFT, which in a few left the potential's cell as it was.", "The energies of the metals with a U, and of O₂, F₂ and Cl₂, each have a shift that is fitted to measured formation enthalpies.", "A label such as I1 counts that element's sites, in the structure's order.", "Our list of phases has no other structure of this formula, so none was compared.", "In our tests on five chlorides and bromides, the gap in r²SCAN with a U was up to 1.5 eV too narrow.", "With spin–orbit coupling a gap in r²SCAN+U+rVV10 is usually too narrow, so it needn't be nearer the real one than the gap without.", "r²SCAN+U+rVV10 can choose the wrong magnetic order, or give one to a crystal that really has none."], "values": {"formation_energy_eV_per_atom": -0.559, "energy_above_hull_meV_per_atom": 28, "band_gap_eV": 0.76, "gap_is_direct": false, "least_direct_gap_eV": 1.0, "density_g_per_cm3": 5.38, "volume_Å3_per_atom": 31.54, "magnetic_order": "ferromagnetic", "kind_of_order_is_decided_in_this_method": true, "net_moment_μB_per_formula_unit": 9.0, "formation_energy_with_spin_orbit_eV_per_atom": -0.547, "band_gap_with_spin_orbit_eV": 0.43, "dimensions_of_bonding": 2, "is_polar": true, "nearest_neighbours_Å": {"Cr–Se": 2.52, "Cr–I": 2.73}, "neighbours": {"Cr": "1 Se at 2.52 Å and 5 I (2 at 2.73, 2 at 2.77 and 1 at 2.83 Å) [CrSeI₅ octahedron, angles 87 to 96°]", "Se": "3 Cr at 2.52 Å", "I1": "3 Cr at 2.83 Å", "I2": "2 Cr at 2.77 Å (95° apart)", "I3": "2 Cr at 2.73 Å (87° apart)"}, "shortest_distances_of_other_pairs_Å": {"Cr–Cr": 3.77}, "lowest_mixture_of_other_formulas": [{"formula": "CrI3", "space_group": "P3_112", "share_of_atoms": 0.849, "formation_energy_eV_per_atom": -0.566, "structure_is_from": "the Materials Project"}, {"formula": "Cr2Se3", "space_group": "R-3", "share_of_atoms": 0.151, "formation_energy_eV_per_atom": -0.702, "structure_is_from": "the Materials Project"}], "energy_above_that_mixture_meV_per_atom": 28}, "structure": {"cell": {"a": 7.837, "c": 6.524}, "sites": [["Cr", "3d", 0.1604, 0.8396, 0], ["Se", "1a", 0, 0, 0.1959], ["I", "1b", "1/3", "2/3", 0.7588], ["I", "3d", 0.4984, 0.5016, 0.2363], ["I", "3d", 0.8366, 0.1634, 0.7512]], "relaxed_in": "r²SCAN+U+rVV10 (U = 1 eV on Cr)", "before_relaxation": {"source": "a calculated one, made by putting other elements into a structure from the Materials Project or the Crystallography Open Database and relaxing it with the learned potential PET-OMat", "space_group": "P3m1", "cell": {"a": 7.871, "c": 7.38}, "sites": [["Cr", "3d", 0.1604, 0.8396, 0], ["Se", "1a", 0, 0, 0.1694], ["I", "1b", "1/3", "2/3", 0.7832], ["I", "3d", 0.4962, 0.5038, 0.2079], ["I", "3d", 0.8376, 0.1624, 0.7825]]}}, "notes_on_the_results": {"notes": ["Through its 1 Se and 5 I, Cr shares edges with 4 Cr.", "The strongest bonds, judged by their lengths, form layers, and the shortest contact between those is I–I at 4.07 Å.", "The formation energy is relative to Cr's fitted energy, trigonal Se and solid I₂.", "Occupations of the d shells' natural orbitals, out of 1 for each spin, with U = 1 eV on Cr: Cr, majority 0.99 × 3, 0.55, 0.52 and minority 0.24, 0.23, 0.07, 0.06, 0.05.", "The band gap is indirect, from Γ to M. Both edges of the gap belong to the majority spin. The least direct gap within one spin lies at a point near k = (0.33, 0.13, 0.08). Here k is in the reciprocal axes of the conventional cell."]}, "run_times": {"relaxation_and_ground_state": ["Our DFT code, r²SCAN+U+rVV10 single point, 3 runs (11 atoms, spin-polarised): from 23 s (48 k-points, light settings) to 46 s (4×4×4 k-mesh, light settings) on 4 vCPUs (Intel Xeon), summing to 1.8 min.", "Our DFT code, r²SCAN+U+rVV10 single point, 12 runs (spin-polarised): from 18 s (11 atoms, 144 k-points) to 99 s (22 atoms, 24 k-points, light settings) on 16 vCPUs (Intel Xeon), summing to 7.4 min.", "Our DFT code, r²SCAN+U+rVV10 relaxation, 4 runs (spin-polarised): from 16 s (11 atoms, 80 k-points, 4 steps) to 78 s (22 atoms, 75 k-points, 4 steps) on 16 vCPUs (Intel Xeon), summing to 2.7 min.", "Our DFT code, r²SCAN+U+rVV10 single point with band energies, 4 runs (11 atoms, spin-polarised): from 12 s (48 k-points, bands at 12 k-points) to 36 s (150 k-points, bands at 21 k-points) on 16 vCPUs (Intel Xeon), summing to 1.9 min.", "Our DFT code, r²SCAN+U+rVV10+SOC single point with band energies, 2 runs (11 atoms, 48 k-points): 39 s (bands at 12 k-points) and 52 s (with a search for the band edges over many further k-points) on 16 vCPUs (Intel Xeon).", "Together these used 3.7 vCPU-hours."]}}